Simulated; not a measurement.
{"material": "amorphous La₀.₉Zn₀.₁O₁.₄₅ on Ga₂AsP", "family": "amorphous insulators on silicon, germanium and other cubic channels", "design": {"channel": "Ga2AsP", "host": "La", "guest": "Zn", "share": 0.1, "nitrogen": 0}, "what": "one periodic stack of amorphous La₀.₉Zn₀.₁O₁.₄₅ and Ga₂AsP(001), with two interfaces", "formula": "Ga48La42Zn5As20O80P20", "method": "A stack is periodic, with two abrupt interfaces on Ga₂AsP(001), and has no native oxide, interlayer, hydrogen or fixed charge. Both of the channel's faces end in Ga. The insulator has just enough extra anions to take the electrons of the faces' cut bonds. The channel is an unstrained, ordered cell of eight atoms, and not a random alloy. The insulator was melted and quenched between the faces by the learned potential PET-MAD, with every mass set to 25 u, under restraints that keep the channel whole, its back bonds free of anions, the anions apart and the film unpolarised. Then r²SCAN relaxed it for up to about eight steps at one k-point, with the channel's inner planes held, and lined up the two sides by the potentials at their atoms. The insulator's edges are medians over 6 cells of the glass alone, which PET-MAD quenched and r²SCAN relaxed. They are from PBE0 with 1/ε∞ of exact exchange, in one snapshot of PET-MAD's zero-point and 300 K vibrations. The channel's edges are HSE06's at r²SCAN's lattice, with the valence edge raised as spin–orbit coupling raises r²SCAN's. The code is our DFT code, but for the channel's lattice and spin–orbit shift and the glass's ε∞, which are VASP's.", "check_against_measurements": {"summary": "This method failed its check, against internal photoemission from one group on 12 channels and photoemission from seven groups on silicon. Between channels, a change in the insulator's conduction edge over the channel's valence edge was 0.68 eV off (root mean square), where 0.5 was allowed and predicting no change gives 0.70. A change of insulator was 0.69 eV off for electrons, against 0.64, and 0.87 for holes, against 0.92. Without silica, both were about twice as far off as predicting no change. Against internal photoemission, the conduction edges of insulators other than silica lay 0.5 eV too low on silicon, on average, and 0.5 eV too high on germanium. Barriers for holes were 0.7 eV too high on average, and Al₂O₃'s and HfO₂'s on silicon 0.9 to 2.3 eV too high. Nine of the alloy channels weren't compared, SiGe among them. The channel's gap, which the barrier for electrons subtracts, is unchecked, as are the density, the permittivity and the bonds.", "properties": {}}, "caveats": ["The potential feels no long-range field, and it sets where the ions near the interface end up, and so the interface's dipole. Melting eight pairs again in r²SCAN moved their mean barriers by up to 0.7 eV, and the standard errors leave that out.", "A stack has a gap if r²SCAN gives it over 0.3 eV at its one k-point. The others are averaged in, and the mean is unsound if they are the majority.", "By our own rule, a cell is partly crystallised if its cations' strongest Bragg peak is over half a perfect crystal's. Glassy ones have 0.15 to 0.4 of it, and some lie between.", "The hybrid's gaps of these glasses can miss those of real films by about 2 eV either way. Silica's is 9.9 eV against a measured 8.9 (Afanas'ev and Stesmans, 2000)."], "this_stack": {"electron_barrier_ev": 1.452, "hole_barrier_ev": 1.877, "r2scan_gap_at_one_k_point_ev": 1.869}, "mean_of_all_stacks": {"electron_barrier_ev": 1.378, "hole_barrier_ev": 1.951, "percent_with_a_gap": 100.0}, "partly_crystallised": false, "strongest_bragg_peak_of_the_cations": 0.247, "mean_atom_of_the_channel_faces": {"bonds_to_insulator_anions": 1.938, "bonds_to_insulator_cations": 0.0, "bonds_along_the_face": 0.0, "share_with_under_four_bonds": 0.062}, "largest_force_left_ev_angstrom": 0.428, "quench_ps": 13.8, "structure_from_learned_potential": {"lattice_angstrom": [[11.115, 0.0, 0.0], [0.0, 11.115, 0.0], [0.0, 0.0, 34.273]], "sites_fractional": [["Ga", 0.0038, 0.9883, 0.4006], ["Ga", 0.2133, 0.2059, 0.4014], ["Ga", 0.991, 0.4659, 0.4083], ["Ga", 0.2666, 0.7773, 0.4064], ["Ga", 0.5031, 0.9468, 0.4192], ["Ga", 0.7604, 0.2832, 0.4037], ["Ga", 0.5746, 0.5501, 0.4135], ["Ga", 0.7811, 0.7708, 0.4017], ["P", 0.1261, 0.3673, 0.3646], ["As", 0.3903, 0.1109, 0.3724], ["P", 0.1335, 0.8736, 0.3629], ["As", 0.3904, 0.629, 0.37], ["P", 0.6303, 0.3966, 0.3662], ["As", 0.8712, 0.128, 0.3656], ["P", 0.6306, 0.8763, 0.3667], ["As", 0.894, 0.6214, 0.3669], ["Ga", 0.002, 0.248, 0.3235], ["Ga", 0.256, 0.0059, 0.3253], ["Ga", 0.0106, 0.7495, 0.3239], ["Ga", 0.2515, 0.5027, 0.3258], ["Ga", 0.502, 0.2505, 0.3279], ["Ga", 0.7446, 0.0044, 0.3245], ["Ga", 0.508, 0.752, 0.3247], ["Ga", 0.7536, 0.5083, 0.3242], ["P", 0.125, 0.125, 0.2838], ["As", 0.375, 0.375, 0.2838], ["P", 0.125, 0.625, 0.2838], ["As", 0.375, 0.875, 0.2838], ["P", 0.625, 0.125, 0.2838], ["As", 0.875, 0.375, 0.2838], ["P", 0.625, 0.625, 0.2838], ["As", 0.875, 0.875, 0.2838], ["Ga", 0.0044, 0.0, 0.2432], ["Ga", 0.2456, 0.25, 0.2432], ["Ga", 0.0044, 0.5, 0.2432], ["Ga", 0.2456, 0.75, 0.2432], ["Ga", 0.5044, 0.0, 0.2432], ["Ga", 0.7456, 0.25, 0.2432], ["Ga", 0.5044, 0.5, 0.2432], ["Ga", 0.7456, 0.75, 0.2432], ["P", 0.125, 0.375, 0.2027], ["As", 0.375, 0.125, 0.2027], ["P", 0.125, 0.875, 0.2027], ["As", 0.375, 0.625, 0.2027], ["P", 0.625, 0.375, 0.2027], ["As", 0.875, 0.125, 0.2027], ["P", 0.625, 0.875, 0.2027], ["As", 0.875, 0.625, 0.2027], ["Ga", 0.0044, 0.25, 0.1622], ["Ga", 0.2456, 0.0, 0.1622], ["Ga", 0.0044, 0.75, 0.1622], ["Ga", 0.2456, 0.5, 0.1622], ["Ga", 0.5044, 0.25, 0.1622], ["Ga", 0.7456, 0.0, 0.1622], ["Ga", 0.5044, 0.75, 0.1622], ["Ga", 0.7456, 0.5, 0.1622], ["P", 0.125, 0.125, 0.1216], ["As", 0.375, 0.375, 0.1216], ["P", 0.125, 0.625, 0.1216], ["As", 0.375, 0.875, 0.1216], ["P", 0.625, 0.125, 0.1216], ["As", 0.875, 0.375, 0.1216], ["P", 0.625, 0.625, 0.1216], ["As", 0.875, 0.875, 0.1216], ["Ga", 0.0074, 0.9998, 0.0802], ["Ga", 0.2519, 0.2443, 0.0812], ["Ga", 0.0037, 0.5048, 0.0824], ["Ga", 0.2403, 0.75, 0.0804], ["Ga", 0.5042, 0.9992, 0.0802], ["Ga", 0.751, 0.2465, 0.0805], ["Ga", 0.5118, 0.492, 0.08], ["Ga", 0.74, 0.7517, 0.0815], ["P", 0.1272, 0.3746, 0.0439], ["As", 0.3822, 0.1245, 0.0355], ["P", 0.1237, 0.8762, 0.0367], ["As", 0.3733, 0.6178, 0.0411], ["P", 0.6408, 0.3716, 0.0366], ["As", 0.8792, 0.1214, 0.0385], ["P", 0.6199, 0.8714, 0.0388], ["As", 0.8719, 0.6292, 0.0425], ["Ga", 0.9978, 0.2678, 0.0028], ["Ga", 0.2706, 0.9769, 0.9959], ["Ga", 0.9644, 0.7751, 0.0003], ["Ga", 0.2559, 0.4813, 0.0031], ["Ga", 0.5523, 0.2172, 0.9975], ["Ga", 0.7515, 0.9883, 0.9988], ["Ga", 0.4797, 0.757, 0.0004], ["Ga", 0.7871, 0.4865, 0.9976], ["La", 0.0084, 0.0807, 0.9117], ["O", 0.3626, 0.2496, 0.6203], ["O", 0.7039, 0.6681, 0.565], ["O", 0.5061, 0.7998, 0.5352], ["O", 0.2524, 0.4517, 0.9515], ["O", 0.8818, 0.3612, 0.4305], ["La", 0.2113, 0.0991, 0.5999], ["La", 0.7188, 0.3069, 0.7536], ["O", 0.2105, 0.0183, 0.9464], ["La", 0.8925, 0.5854, 0.675], ["La", 0.9661, 0.3332, 0.4984], ["O", 0.3437, 0.7224, 0.707], ["Zn", 0.5935, 0.783, 0.5881], ["La", 0.2251, 0.3722, 0.6612], ["O", 0.4378, 0.6167, 0.7904], ["O", 0.4685, 0.9579, 0.705], ["O", 0.6783, 0.1271, 0.5232], ["La", 0.3593, 0.9923, 0.848], ["La", 0.0634, 0.852, 0.8327], ["O", 0.8556, 0.8796, 0.9739], ["La", 0.6343, 0.6307, 0.8157], ["O", 0.3656, 0.8746, 0.4375], ["La", 0.2929, 0.2283, 0.9354], ["La", 0.4284, 0.1603, 0.7293], ["La", 0.2934, 0.488, 0.4454], ["Zn", 0.3649, 0.8624, 0.6669], ["O", 0.5464, 0.0311, 0.8861], ["La", 0.0131, 0.9023, 0.6503], ["O", 0.1768, 0.2444, 0.5438], ["O", 0.1231, 0.6693, 0.8761], ["O", 0.1092, 0.0932, 0.4279], ["La", 0.0194, 0.4665, 0.7625], ["O", 0.0153, 0.9895, 0.5837], ["O", 0.8148, 0.1137, 0.8876], ["O", 0.9834, 0.7131, 0.6293], ["La", 0.5636, 0.3337, 0.6396], ["O", 0.117, 0.731, 0.5309], ["La", 0.6506, 0.9677, 0.6617], ["O", 0.2764, 0.5344, 0.5115], ["O", 0.8466, 0.043, 0.6491], ["O", 0.102, 0.2031, 0.644], ["O", 0.2718, 0.2903, 0.7233], ["O", 0.6248, 0.7268, 0.7502], ["O", 0.68, 0.6699, 0.4332], ["O", 0.9621, 0.3052, 0.8003], ["O", 0.6382, 0.9724, 0.5918], ["O", 0.6773, 0.2171, 0.4444], ["La", 0.1567, 0.2491, 0.8259], ["La", 0.1831, 0.7916, 0.93], ["La", 0.8663, 0.6975, 0.9108], ["O", 0.6936, 0.4315, 0.8106], ["Zn", 0.0937, 0.5887, 0.4995], ["O", 0.4501, 0.4596, 0.6813], ["La", 0.3038, 0.6296, 0.8432], ["O", 0.6554, 0.1049, 0.9714], ["La", 0.5138, 0.0151, 0.5346], ["O", 0.3308, 0.2348, 0.8706], ["O", 0.5872, 0.9484, 0.4663], ["O", 0.0481, 0.2815, 0.8817], ["O", 0.4762, 0.2959, 0.9575], ["O", 0.26, 0.8167, 0.8076], ["O", 0.3962, 0.1119, 0.7949], ["O", 0.0712, 0.4837, 0.4556], ["O", 0.254, 0.4923, 0.6069], ["La", 0.8346, 0.7995, 0.7437], ["O", 0.6332, 0.3114, 0.889], ["O", 0.7009, 0.5142, 0.6512], ["La", 0.345, 0.3822, 0.5589], ["O", 0.6246, 0.2011, 0.6949], ["O", 0.8883, 0.3755, 0.7139], ["O", 0.3387, 0.8093, 0.8865], ["O", 0.2152, 0.4528, 0.8021], ["La", 0.0881, 0.5929, 0.5882], ["O", 0.8753, 0.8855, 0.8047], ["La", 0.3153, 0.7632, 0.5052], ["O", 0.228, 0.9314, 0.6423], ["La", 0.774, 0.4748, 0.5792], ["O", 0.8118, 0.8883, 0.5161], ["O", 0.0305, 0.7921, 0.7107], ["O", 0.7804, 0.3775, 0.5196], ["La", 0.0186, 0.9129, 0.5239], ["O", 0.9837, 0.5024, 0.5384], ["O", 0.0852, 0.2362, 0.9585], ["La", 0.8288, 0.322, 0.8546], ["O", 0.7168, 0.7735, 0.8728], ["O", 0.2132, 0.6924, 0.4489], ["O", 0.533, 0.8687, 0.8225], ["O", 0.5063, 0.5968, 0.8735], ["O", 0.7426, 0.5534, 0.9512], ["O", 0.3669, 0.8548, 0.9763], ["La", 0.5624, 0.4788, 0.9285], ["O", 0.7529, 0.7885, 0.6796], ["La", 0.7788, 0.0477, 0.4664], ["La", 0.8113, 0.0878, 0.5747], ["Zn", 0.1735, 0.7019, 0.7083], ["O", 0.9634, 0.4535, 0.6293], ["O", 0.5566, 0.4, 0.5709], ["O", 0.6879, 0.1743, 0.8074], ["Zn", 0.6519, 0.1474, 0.9132], ["O", 0.8867, 0.8865, 0.4274], ["O", 0.7665, 0.2671, 0.6081], ["O", 0.2629, 0.9607, 0.5275], ["La", 0.5148, 0.2751, 0.8307], ["O", 0.2667, 0.2852, 0.4459], ["O", 0.8758, 0.6085, 0.7528], ["O", 0.5067, 0.3313, 0.764], ["O", 0.1362, 0.0426, 0.8506], ["O", 0.1467, 0.5289, 0.7097], ["O", 0.0073, 0.8749, 0.8986], ["La", 0.2343, 0.1369, 0.4914], ["O", 0.4229, 0.1985, 0.5172], ["O", 0.026, 0.676, 0.9605], ["O", 0.893, 0.5055, 0.8841], ["O", 0.9063, 0.3861, 0.9786], ["O", 0.5247, 0.6744, 0.9569], ["O", 0.5131, 0.7962, 0.6381], ["La", 0.534, 0.8065, 0.9051], ["La", 0.4352, 0.8251, 0.763], ["La", 0.714, 0.9812, 0.8381], ["O", 0.9474, 0.1129, 0.5061], ["La", 0.0406, 0.4441, 0.9259], ["O", 0.5083, 0.4909, 0.4586], ["La", 0.5676, 0.6486, 0.682], ["La", 0.6821, 0.7378, 0.5029], ["La", 0.5967, 0.3199, 0.4985], ["La", 0.3543, 0.4763, 0.7455], ["La", 0.9061, 0.2563, 0.6583]]}, "structure_after_r2scan": {"lattice_angstrom": [[11.115, 0.0, 0.0], [0.0, 11.115, 0.0], [0.0, 0.0, 34.273]], "sites_fractional": [["Ga", 0.9958, 0.9921, 0.4], ["Ga", 0.2122, 0.2089, 0.4004], ["Ga", 0.9834, 0.4631, 0.4074], ["Ga", 0.2543, 0.775, 0.4034], ["Ga", 0.488, 0.9479, 0.4166], ["Ga", 0.7487, 0.285, 0.4031], ["Ga", 0.5637, 0.5527, 0.4123], ["Ga", 0.7741, 0.7724, 0.4009], ["P", 0.1218, 0.3675, 0.3636], ["As", 0.3857, 0.1117, 0.3709], ["P", 0.1251, 0.877, 0.3613], ["As", 0.3842, 0.6295, 0.3684], ["P", 0.6239, 0.3994, 0.3648], ["As", 0.8645, 0.1315, 0.3653], ["P", 0.6246, 0.8769, 0.3654], ["As", 0.8899, 0.6223, 0.3669], ["Ga", 0.9997, 0.2466, 0.3234], ["Ga", 0.253, 0.0048, 0.3248], ["Ga", 0.0076, 0.7476, 0.3235], ["Ga", 0.2495, 0.5014, 0.3259], ["Ga", 0.5019, 0.2509, 0.3277], ["Ga", 0.7423, 0.0031, 0.3245], ["Ga", 0.5066, 0.7507, 0.3245], ["Ga", 0.7524, 0.5082, 0.3242], ["P", 0.125, 0.125, 0.2838], ["As", 0.375, 0.375, 0.2838], ["P", 0.125, 0.625, 0.2838], ["As", 0.375, 0.875, 0.2838], ["P", 0.625, 0.125, 0.2838], ["As", 0.875, 0.375, 0.2838], ["P", 0.625, 0.625, 0.2838], ["As", 0.875, 0.875, 0.2838], ["Ga", 0.0044, 0.0, 0.2432], ["Ga", 0.2456, 0.25, 0.2432], ["Ga", 0.0044, 0.5, 0.2432], ["Ga", 0.2456, 0.75, 0.2432], ["Ga", 0.5044, 0.0, 0.2432], ["Ga", 0.7456, 0.25, 0.2432], ["Ga", 0.5044, 0.5, 0.2432], ["Ga", 0.7456, 0.75, 0.2432], ["P", 0.125, 0.375, 0.2027], ["As", 0.375, 0.125, 0.2027], ["P", 0.125, 0.875, 0.2027], ["As", 0.375, 0.625, 0.2027], ["P", 0.625, 0.375, 0.2027], ["As", 0.875, 0.125, 0.2027], ["P", 0.625, 0.875, 0.2027], ["As", 0.875, 0.625, 0.2027], ["Ga", 0.0044, 0.25, 0.1622], ["Ga", 0.2456, 0.0, 0.1622], ["Ga", 0.0044, 0.75, 0.1622], ["Ga", 0.2456, 0.5, 0.1622], ["Ga", 0.5044, 0.25, 0.1622], ["Ga", 0.7456, 0.0, 0.1622], ["Ga", 0.5044, 0.75, 0.1622], ["Ga", 0.7456, 0.5, 0.1622], ["P", 0.125, 0.125, 0.1216], ["As", 0.375, 0.375, 0.1216], ["P", 0.125, 0.625, 0.1216], ["As", 0.375, 0.875, 0.1216], ["P", 0.625, 0.125, 0.1216], ["As", 0.875, 0.375, 0.1216], ["P", 0.625, 0.625, 0.1216], ["As", 0.875, 0.875, 0.1216], ["Ga", 0.0065, 0.0009, 0.0795], ["Ga", 0.2499, 0.2453, 0.081], ["Ga", 0.0013, 0.5066, 0.082], ["Ga", 0.2419, 0.7487, 0.0792], ["Ga", 0.501, 0.0019, 0.0809], ["Ga", 0.7513, 0.245, 0.0809], ["Ga", 0.5099, 0.4941, 0.0801], ["Ga", 0.7385, 0.752, 0.0818], ["P", 0.1254, 0.3762, 0.0438], ["As", 0.3749, 0.1209, 0.0362], ["P", 0.1191, 0.8727, 0.0365], ["As", 0.3815, 0.6231, 0.0384], ["P", 0.6329, 0.3651, 0.0393], ["As", 0.881, 0.1265, 0.0374], ["P", 0.6178, 0.8767, 0.0407], ["As", 0.8613, 0.6232, 0.0424], ["Ga", 0.9967, 0.2764, 0.9999], ["Ga", 0.2636, 0.9763, 0.9949], ["Ga", 0.9523, 0.7741, 0.0023], ["Ga", 0.258, 0.4808, 0.0042], ["Ga", 0.542, 0.2152, 0.999], ["Ga", 0.7448, 0.995, 0.0003], ["Ga", 0.4863, 0.772, 0.9974], ["Ga", 0.7704, 0.4737, 0.9986], ["La", 0.9771, 0.1031, 0.9082], ["O", 0.3221, 0.2729, 0.622], ["O", 0.6611, 0.6786, 0.5615], ["O", 0.4655, 0.8113, 0.5338], ["O", 0.2688, 0.4499, 0.9535], ["O", 0.8694, 0.3639, 0.4291], ["La", 0.1659, 0.1305, 0.6014], ["La", 0.6801, 0.3305, 0.7557], ["O", 0.2003, 0.0274, 0.9474], ["La", 0.8424, 0.6162, 0.6698], ["La", 0.9404, 0.3407, 0.4993], ["O", 0.3011, 0.7522, 0.7052], ["Zn", 0.5433, 0.7777, 0.5859], ["La", 0.1875, 0.3979, 0.6627], ["O", 0.407, 0.6332, 0.7889], ["O", 0.4346, 0.9787, 0.7006], ["O", 0.6445, 0.1277, 0.5201], ["La", 0.3134, 0.0164, 0.8457], ["La", 0.0148, 0.8829, 0.8284], ["O", 0.8435, 0.8797, 0.9765], ["La", 0.6026, 0.6592, 0.8145], ["O", 0.3536, 0.8697, 0.4341], ["La", 0.282, 0.2273, 0.9338], ["La", 0.3921, 0.1773, 0.7273], ["La", 0.2808, 0.4922, 0.4457], ["Zn", 0.3226, 0.8881, 0.665], ["O", 0.5047, 0.0661, 0.8851], ["La", 0.9714, 0.9237, 0.6498], ["O", 0.1341, 0.2706, 0.5417], ["O", 0.1381, 0.6282, 0.8925], ["O", 0.106, 0.097, 0.4247], ["La", 0.9719, 0.5034, 0.7622], ["O", 0.9724, 0.0227, 0.5857], ["O", 0.7798, 0.1371, 0.8892], ["O", 0.944, 0.7392, 0.6235], ["La", 0.5235, 0.3559, 0.6418], ["O", 0.0867, 0.741, 0.5274], ["La", 0.6127, 0.9845, 0.6592], ["O", 0.255, 0.5486, 0.5098], ["O", 0.8093, 0.065, 0.653], ["O", 0.0562, 0.2356, 0.6445], ["O", 0.2325, 0.3054, 0.7242], ["O", 0.5852, 0.7608, 0.7492], ["O", 0.6698, 0.672, 0.4312], ["O", 0.9144, 0.3381, 0.799], ["O", 0.601, 0.0044, 0.5916], ["O", 0.6597, 0.224, 0.4429], ["La", 0.1085, 0.2794, 0.8233], ["La", 0.1487, 0.8022, 0.9299], ["La", 0.8025, 0.7109, 0.9209], ["O", 0.6504, 0.4537, 0.8123], ["Zn", 0.0694, 0.5962, 0.4962], ["O", 0.4063, 0.4826, 0.6829], ["La", 0.2733, 0.6528, 0.8422], ["O", 0.6453, 0.1058, 0.9728], ["La", 0.477, 0.0259, 0.5361], ["O", 0.2913, 0.2442, 0.8659], ["O", 0.5691, 0.9458, 0.4638], ["O", 0.0032, 0.3051, 0.8792], ["O", 0.4735, 0.2834, 0.956], ["O", 0.2066, 0.8323, 0.8052], ["O", 0.3604, 0.0738, 0.7846], ["O", 0.0599, 0.4793, 0.4549], ["O", 0.2119, 0.5112, 0.6059], ["La", 0.7888, 0.8249, 0.7429], ["O", 0.5984, 0.3405, 0.8897], ["O", 0.6491, 0.5389, 0.6489], ["La", 0.3124, 0.4007, 0.5592], ["O", 0.592, 0.2292, 0.6964], ["O", 0.8399, 0.4166, 0.7135], ["O", 0.2912, 0.8358, 0.8833], ["O", 0.1681, 0.478, 0.8021], ["La", 0.0445, 0.6056, 0.5852], ["O", 0.8338, 0.9339, 0.7997], ["La", 0.281, 0.7775, 0.502], ["O", 0.1843, 0.9597, 0.6418], ["La", 0.7297, 0.4862, 0.5776], ["O", 0.7857, 0.8931, 0.5128], ["O", 0.9796, 0.7941, 0.7076], ["O", 0.7545, 0.3548, 0.5246], ["La", 0.9851, 0.9228, 0.5285], ["O", 0.9461, 0.5216, 0.5326], ["O", 0.0781, 0.2452, 0.9547], ["La", 0.7951, 0.3586, 0.8578], ["O", 0.689, 0.8004, 0.8734], ["O", 0.1912, 0.6916, 0.4445], ["O", 0.492, 0.8756, 0.8263], ["O", 0.4684, 0.6173, 0.8755], ["O", 0.7045, 0.5308, 0.9543], ["O", 0.3613, 0.8566, 0.974], ["La", 0.5179, 0.4966, 0.9311], ["O", 0.7116, 0.8023, 0.6769], ["La", 0.758, 0.0504, 0.465], ["La", 0.7702, 0.1199, 0.5743], ["Zn", 0.1338, 0.7213, 0.707], ["O", 0.9087, 0.4793, 0.6252], ["O", 0.5217, 0.4128, 0.5692], ["O", 0.6471, 0.1943, 0.8081], ["Zn", 0.6155, 0.1743, 0.9156], ["O", 0.8754, 0.8919, 0.4248], ["O", 0.7199, 0.2858, 0.6115], ["O", 0.2263, 0.9731, 0.5247], ["La", 0.4849, 0.2995, 0.8336], ["O", 0.2673, 0.2867, 0.4445], ["O", 0.8293, 0.6461, 0.7676], ["O", 0.4623, 0.3424, 0.767], ["O", 0.0883, 0.0687, 0.8467], ["O", 0.1125, 0.5486, 0.7109], ["O", 0.9834, 0.8842, 0.8951], ["La", 0.1958, 0.1515, 0.4916], ["O", 0.3885, 0.2103, 0.5195], ["O", 0.9955, 0.6796, 0.9596], ["O", 0.8662, 0.5399, 0.8879], ["O", 0.901, 0.3939, 0.979], ["O", 0.5558, 0.7156, 0.9528], ["O", 0.4675, 0.8116, 0.6343], ["La", 0.4929, 0.8332, 0.901], ["La", 0.3934, 0.8548, 0.763], ["La", 0.6765, 0.0079, 0.8395], ["O", 0.9346, 0.1155, 0.5002], ["La", 0.0323, 0.4757, 0.9235], ["O", 0.4979, 0.4961, 0.4576], ["La", 0.5166, 0.6729, 0.682], ["La", 0.6459, 0.7528, 0.4994], ["La", 0.5677, 0.3191, 0.4976], ["La", 0.3127, 0.4908, 0.7479], ["La", 0.8593, 0.2802, 0.6609]]}, "definitions": "The barrier for holes is the channel's valence edge less the insulator's, and that for electrons is the insulator's conduction edge less the channel's. By our own rule, the glass's valence edge passes over one filled level for every 20 anions, which in oxides usually puts it 0.2 to 0.7 eV under the highest, and with nitrogen can put it further. Its conduction edge passes over up to as many empty levels that are spread over fewer than ten atoms.", "run_times": ["r²SCAN and HSE06 on the channel's crystal in our DFT code (8 atoms): 49 s on 16 vCPUs (AMD EPYC).", "melt, quench and vibrations of the glass with PET-MAD, 6 runs (93 atoms): 1,707 to 2,538 s each on 4 vCPUs (AMD EPYC).", "r²SCAN relaxation of the glass in our DFT code, 6 runs (93 atoms): 210 to 1,555 s each on 16 vCPUs (AMD EPYC, Intel Xeon).", "levels of the glass in our DFT code, once with HSE06 and twice with dielectric-dependent PBE0, 6 runs (93 atoms): 296 to 939 s each on 16 vCPUs (AMD EPYC, Intel Xeon).", "melt and quench of the insulator on the channel with PET-MAD, 10 runs (215 atoms): 622 to 1,944 s each on 16 vCPUs (AMD EPYC, Intel Xeon).", "r²SCAN relaxation of the stack in our DFT code, 10 runs (215 atoms): 263 to 791 s each on 16 vCPUs (AMD EPYC, Intel Xeon)."]}